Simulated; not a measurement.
{"formula": "Ge5Te4Se", "space_group": "I4/mmm", "property": "electric field gradients and quadrupole couplings", "method": {"name": "r²SCAN+rVV10", "program": "dft", "known_error": "In our tests on 74 crystals, 83 quadrupole couplings of various elements lay typically 10% from the measured ones, and within 25% four times in five, though small ones can be far off."}, "notes": ["The gradients are for atoms at rest. Vzz is the tensor's principal value of largest size. A coupling is the size of eQVzz/h, for the isotope's tabulated quadrupole moment Q (Stone, IAEA, INDC(NDS)-0833, 2021). A site's number counts its element's sites in the structure's order.", "Spin–orbit coupling is left out, which can move the gradients at and beside Te. In our tests it moved some heavy elements' by next to nothing, and Bi's in Bi₂Se₃ by over half."], "caution": "The crystal's structure or ground state is in some doubt; see the notes after the results.", "values": {"sites": {"Ge1": {"Vzz_1e21_V_per_m2": -7.63, "asymmetry": 0.0, "Vzz_axis": "along c (towards a neighbouring Te)", "isotope": "73Ge", "quadrupole_coupling_size_MHz": 36.2, "highest_NQR_line_MHz": 6.03}, "Ge2": {"Vzz_1e21_V_per_m2": 0.68, "asymmetry": 0.0, "Vzz_axis": "along c (towards a neighbouring Te)", "isotope": "73Ge", "quadrupole_coupling_size_MHz": 3.21, "highest_NQR_line_MHz": 0.535}, "Ge3": {"Vzz_1e21_V_per_m2": 2.27, "asymmetry": 0.0, "Vzz_axis": "along c (along its bonds to Se and Te)", "isotope": "73Ge", "quadrupole_coupling_size_MHz": 10.7, "highest_NQR_line_MHz": 1.79}, "Te1": {"Vzz_1e21_V_per_m2": -1.22, "asymmetry": 0.0}, "Te2": {"Vzz_1e21_V_per_m2": -0.65, "asymmetry": 0.0}, "Se": {"Vzz_1e21_V_per_m2": 3.3, "asymmetry": 0.0}}}, "structure": {"cell": {"a": 4.158, "c": 29.328}, "sites": [["Ge", "2a", 0, 0, 0], ["Ge", "4e", 0, 0, 0.201], ["Ge", "4e", 0, 0, 0.4044], ["Te", "4e", 0, 0, 0.0994], ["Te", "4e", 0, 0, 0.3011], ["Se", "2b", 0, 0, 0.5]], "relaxed_in": "r²SCAN+rVV10", "starting_structure": "a calculated one from the Materials Project"}, "ground_state": {"method": "r²SCAN+rVV10", "program": "dft", "energy_above_hull_meV_per_atom": 70, "magnetic_order": "none"}, "notes_on_the_results": {"notes": ["By Löwdin's projections, Ge1's p orbital along the axis of Vzz holds 0.74 electrons, and the two across it 0.61 each on average; Ge2's p orbital along the axis of Vzz holds 0.73 electrons, and the two across it 0.74 each on average; Ge3's p orbital along the axis of Vzz holds 0.69 electrons, and the two across it 0.73 each on average. These counts move charge from anions to cations, so they compare only between sites with like neighbours, and to about 0.03 electron. In our tests an imbalance of under 0.2 electron followed the gradient poorly.", "The remaining notes are on the crystal's structure and ground state.", "In r²SCAN+rVV10, a gap as narrow as this crystal's is often half the real one, or less."]}, "run_times": {"this_property": ["r²SCAN+rVV10 single point with electric field gradients (10 atoms, 243 k-points): 17 s on 4 vCPUs (AMD EPYC).", "r²SCAN+rVV10 single point (10 atoms, 243 k-points): 21 s on 4 vCPUs (AMD EPYC).", "Together these used 2.5 vCPU-minutes."]}}